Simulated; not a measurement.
{"formula": "Cs2U3TaO12", "space_group": "C2/m", "property": "effective masses", "method": {"name": "r²SCAN+U without spin–orbit coupling or phonons, as the bare bands' conductivity masses, averaged over each edge's carriers at 300 K", "program": "The DFT code and BoltzTraP2 26.3.1"}, "notes": ["A carrier's mass is the harmonic mean over directions.", "The distance to the next band is the least at one k-point, among the states within 0.1 eV of the edge.", "The moments are held in their order, which a real crystal may have lost at 300 K. Another order, even of nearly the same energy, can halve or double a heavy mass.", "Values are capped at 50 mₑ. A heavier mass is only rough, and the interpolation's noise can make it far too light.", "These masses can depend strongly on the U, and with the same U two codes differed by a quarter in one of our tests. Real carriers in such a crystal may hop as small polarons, which are left out.", "In reality an actinide's 5f bands are much changed by spin–orbit coupling and by correlation, which are left out, so the figures for any edge that is made of them are only a rough guide.", "The remaining notes are on the crystal's structure and ground state.", "The ground state's moments on uranium are the spins alone, without the orbital moments that spin–orbit coupling brings. The real moments on uranium, and their order, may be quite different, or they may vanish.", "In our tests on UO₂, CeO₂ and CeF₃, the gap in r²SCAN+U was about 1 to 3 eV too narrow (against the measured gaps in Chen and Kaltsoyannis, J. Phys. Chem. C 126, 11426, 2022; Lukens et al., Chemical Science, 2023; and Itoh et al., Journal of Luminescence, 2009).", "With spin–orbit coupling a gap in r²SCAN+U is usually too narrow, so it needn't be nearer the real one than the gap without.", "r²SCAN+U can choose the wrong magnetic order, or give one to a crystal that really has none.", "With a U, an order of the f orbitals can distort a crystal far more than it really does."], "caution": "Some of these results are doubtful; see the notes after them.", "values": {"electron_mass_mₑ": 36, "electron_masses_by_direction_mₑ": {"along b": 12, "at 20° from the normal to the ab plane": "over 50", "at 20° from a": "over 50"}, "electron_density_of_states_mass_mₑ": 22, "effective_density_of_conduction_states_at_300_K_per_cm3": 2.6e+21, "distance_to_the_next_conduction_band_of_its_spin_eV": 0.0, "hole_mass_mₑ": "over 50", "hole_masses_by_direction_mₑ": {"at 21° from the normal to the ab plane": "over 50", "along b": "over 50", "along [10−1]": "over 50"}, "hole_density_of_states_mass_mₑ": 23, "effective_density_of_valence_states_at_300_K_per_cm3": 2.7e+21, "distance_to_the_next_valence_band_of_its_spin_eV": 0.98}, "structure": {"cell": {"a": 13.197, "b": 7.923, "c": 7.645, "beta": 123.48}, "sites": [["Cs", "4i", 0.3711, 0, 0.1286], ["U", "2a", 0, 0, 0], ["U", "4f", 0.25, 0.25, 0.5], ["Ta", "2c", 0, 0, 0.5], ["O", "4i", 0.0615, 0, 0.8019], ["O", "4i", 0.3177, 0, 0.5566], ["O", "8j", 0.1195, 0.1788, 0.5563], ["O", "8j", 0.1326, 0.1971, 0.1878]], "relaxed_in": "r²SCAN+U (U = 1 eV on uranium)", "starting_structure": "a calculated one from the Alexandria database"}, "ground_state": {"method": "r²SCAN+U", "program": "dft", "energy_above_hull_meV_per_atom": 5, "magnetic_order": "antiferromagnetic", "kind_of_order_is_decided_in_this_method": false}, "notes_on_the_results": {"notes": ["Electrons: 12.2 mₑ along b, 2300 at 20° from the normal to the ab plane and 7300 at 20° from a, with a harmonic mean of 36.3. Their density-of-states mass, with all bands and valleys, is 22.1 mₑ. At the edge's own wavevector, the next band of its spin lies 0.01 eV higher. Among the states within 0.1 eV of the edge, that vertical distance falls to zero.", "Holes: 1700 mₑ at 21° from the normal to the ab plane, 4500 along b and over 100000 along [10−1], with a harmonic mean of 3700. Their density-of-states mass, with all bands and valleys, is 22.5 mₑ. At the edge's own wavevector, the next band of its spin lies 1.05 eV lower. Among the states within 0.1 eV of the edge, that vertical distance falls to about 0.98 eV.", "The gap of these bands, 1.44 eV, is well under HSE06's, 2.86, so their edges may be other states than the real ones, or have other shapes.", "The magnetic cell is twice as large as the crystal's primitive cell. That folds the bands, so the next band can be the same one, brought from another wavevector.", "The remaining notes are on the crystal's structure and ground state.", "The crystal's relaxation began in space group R-3m with 18 atoms in the primitive cell, and didn't keep that symmetry.", "The magnetic order is undecided, since the lowest states are too close to rank with confidence. The spins lie 7.6 Å or more apart and hardly couple, so they would be paramagnetic at all but the lowest temperatures.", "The ground state's band edges weren't searched for again with spin–orbit coupling, so its gap with that may be too wide."], "on_the_method": {"known_error": "We have no test on magnets or on bands as narrow as its electrons' and holes', whose masses depend strongly on the functional and the U, and whose real carriers often hop as small polarons."}}, "run_times": {"this_property": ["r²SCAN+U single point with band energies, 4 runs (36 atoms, 64 k-points, spin-polarised): from 2.1 min (bands at 45 k-points) to 11 min (bands at 320 k-points) on 16 vCPUs (Intel Xeon), summing to 26 min.", "BoltzTraP2, band interpolation and Boltzmann transport (36 atoms, 22 bands, 33 irreducible k-points): 4 s on 4 vCPUs (AMD EPYC).", "Together these used 7.0 vCPU-hours."]}}